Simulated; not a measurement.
{"formula": "Ga7Sn", "space_group": "Fm-3m", "property": "relaxed structure and formation energy", "method": {"name": "r²SCAN", "program": "dft", "known_error": "On alloys and other crystals with few anions or none in our tests, it missed measured formation enthalpies by 0.05 eV per atom and volumes by 1.5% on average. Its competing phases and elements may have used any of our builds. Put on one zero, their energies agreed within 0.13 meV per atom in nine of ten, but about one magnetic run in fifty ended in another state."}, "notes": ["A learned potential took the relaxation's first steps, and DFT finished it. No distortion of lower symmetry was looked for, except any that an order of spins or orbitals brings, so the crystal may be unstable against one.", "The values with spin–orbit coupling rest on a further run, with no atom moved. All the others leave it out.", "The hull is built from a list of measured and predicted phases of these elements, in the same method. Most of those were relaxed by a learned potential and then loosely by DFT, which in a few left the potential's cell as it was.", "The states at the Fermi level are averaged over about 0.1 eV.", "A label such as Ga1 counts that element's sites, in the structure's order.", "The formation energy is relative to α-Ga and grey Sn.", "Our list of phases has no other structure of this formula, so none was compared.", "r²SCAN puts grey tin, the reference for Sn, about 0.1 eV per atom too far below white tin, the metal (against the real difference in Mehl et al., arXiv:2010.07168). So a metal's formation energy can be about 0.1 eV too high for each Sn atom, as our fit to measured intermetallics also finds, with a wide scatter. That changes its energy above the hull only where elemental Sn is a competing phase."], "structure": {"cell": {"a": 8.52}, "sites": [["Ga", "4a", 0, 0, 0], ["Ga", "24d", 0, 0.25, 0.25], ["Sn", "4b", 0.5, 0.5, 0.5]], "relaxed_in": "r²SCAN", "before_relaxation": {"source": "a calculated one from the Alexandria database", "space_group": "Fm-3m", "cell": {"a": 8.661}, "sites": [["Ga", "4a", 0, 0, 0], ["Ga", "24d", 0, 0.25, 0.25], ["Sn", "4b", 0.5, 0.5, 0.5]]}}, "values": {"formation_energy_eV_per_atom": 0.188, "energy_above_hull_meV_per_atom": 188, "cohesive_energy_eV_per_atom": 2.7, "band_gap_eV": 0.0, "states_at_fermi_level_per_eV_per_atom": 0.4, "unenhanced_sommerfeld_coefficient_mJ_per_K2_per_mol_of_atoms": 0.95, "density_g_per_cm3": 6.52, "volume_Å3_per_atom": 19.33, "magnetic_order": "none", "formation_energy_with_spin_orbit_eV_per_atom": 0.189, "band_gap_with_spin_orbit_eV": 0.0, "states_at_fermi_level_with_spin_orbit_per_eV_per_atom": 0.4, "dimensions_of_bonding": 3, "is_polar": false, "nearest_neighbours_Å": {"Ga–Ga": 3.01, "Ga–Sn": 3.01}, "neighbours": {"Ga1": "12 Ga at 3.01 Å [cuboctahedron]", "Ga2": "10 Ga at 3.01 Å and 2 Sn at 3.01 Å [cuboctahedron]", "Sn": "12 Ga at 3.01 Å [cuboctahedron]"}, "lowest_mixture_of_other_formulas": [{"formula": "Ga", "share_of_atoms": 0.875}, {"formula": "Sn", "share_of_atoms": 0.125}], "energy_above_that_mixture_meV_per_atom": 188}, "notes_on_the_results": {"notes": ["The relaxed crystal is itself among the listed phases, one from Alexandria.", "No moments survive from a start with parallel spins."]}, "run_times": {"relaxation_and_ground_state": ["The learned potential PET-MAD, first guess at the structure, which DFT may not use (8 atoms): 13 s on 4 vCPUs (AMD EPYC).", "r²SCAN single point, 3 runs (8 atoms): from 6 s (6×6×6 k-mesh, light settings) to 8 s (4×4×4 k-mesh, spin-polarised) on 4 vCPUs (AMD EPYC), summing to 21 s.", "r²SCAN relaxation, 2 runs (8 atoms, 5 steps): 10 s (6×6×6 k-mesh) and 15 s (8×8×8 k-mesh) on 4 vCPUs (AMD EPYC).", "r²SCAN single point with band energies (8 atoms, 7×7×7 k-mesh, bands at 68 k-points): 12 s on 4 vCPUs (AMD EPYC).", "r²SCAN single point with density of states (8 atoms, 5×5×5 k-mesh, 10×10×10 k-mesh for the density of states): 10 s on 4 vCPUs (AMD EPYC).", "r²SCAN+SOC single point with density of states (8 atoms, 5×5×5 k-mesh, 10×10×10 k-mesh for the density of states): 9 s on 16 vCPUs (AMD EPYC).", "Together these used 7.8 vCPU-minutes."]}}